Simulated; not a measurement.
{"formula": "Er2HfS5", "space_group": "Pnma", "property": "point defect", "of": {"defect": "Zr on Er's site"}, "method": {"name": "r²SCAN supercell at one k-point, searched from several starting structures in PBEsol, corrected for its size, and set against HSE06's band edges", "program": "VASP 6.6.1, with our DFT code for the band edges and the permittivity, and pydefect 0.10.1 for the correction"}, "notes": ["Charges from +1 to −1 were calculated, in a supercell of 64 atoms whose images lie 10.5 Å apart. There, at one mean-value k-point, away from Γ, VASP relaxed ten defect structures with PBEsol, and then, with r²SCAN, the best at each charge that the defect held. A relaxation stops, often at its first step in the second functional, once it is predicted to gain under 4 meV more in the first or 8 meV in the second, and that gain is counted. One that runs out of steps may have up to 50 meV left. The size correction (after Kumagai and Oba) uses a static permittivity of 16.8 to 19.1 by axis.", "The remaining notes are on the crystal's structure and ground state.", "Er is calculated as trivalent, with its 4f electrons held in the core, so their moment and levels are left out. Its PAW file is pslibrary's, regenerated with an added f projector that was set by agreement with VASP.", "The gap in r²SCAN is typically 20 to 30% too narrow, by our tests.", "The ground state's values with spin–orbit coupling are our DFT code's without it, plus the changes that VASP finds in r²SCAN, since our DFT code can't add it with our PAW files that hold 4f electrons in the core."], "caution": "Some of these results are doubtful; see the notes after them.", "values": {"host_band_gap_eV": 2.08, "stable_charges": [1, 0], "further_charges_may_be_stable": true, "transition_levels": [{"charges": "+1/0", "above_valence_band_eV": 1.6, "below_conduction_band_eV": 0.47}], "formation_energy_with_fermi_level_at_valence_band_top_eV": {"+1": -1.02, "0": 0.59, "-1": 3.02}, "formation_energy_with_fermi_level_in_mid_gap_eV": 0.02, "growth_for_these_energies": {"favours_the_defect": "most", "chemical_potentials_from_elements_at_0_K_eV": {"Zr": -1.82, "Er": -3.18}, "in_equilibrium_with": ["the phases into which the crystal would decompose, in its place", "solid Er₂S₃ (structure by analogy)", "solid Zr₂S₃ (structure by analogy)"]}, "unpaired_electrons_outside_4f_shells": {"+1": 0, "0": 1}, "capture_of_a_carrier": {"charge_before": 0, "captures": "hole", "zero_phonon_line_eV": 1.61, "relaxation_energy_eV": 0.23, "mean_phonon_energy_meV": 29, "huang_rhys_factor": 7.7, "classical_barrier_to_nonradiative_capture_eV": 2.08, "emission_peak_if_radiative_eV": 1.38, "emission_width_at_300_K_eV": 0.27}}, "structure": {"cell": {"a": 11.498, "b": 7.657, "c": 7.207}, "sites": [["Er", "8d", 0.1793, 0.003, 0.0191], ["Hf", "4c", 0.4951, 0.25, 0.0757], ["S", "4c", 0.2078, 0.25, 0.3081], ["S", "4c", 0.3193, 0.25, 0.8299], ["S", "4c", 0.497, 0.25, 0.4485], ["S", "8d", 0.0956, 0.036, 0.6598]], "relaxed_in": "r²SCAN", "starting_structure": "a calculated one from the Materials Project"}, "ground_state": {"method": "r²SCAN", "program": "our DFT code", "energy_above_hull_meV_per_atom": 25, "magnetic_order_without_4f_moments": "none"}, "notes_on_the_results": {"notes": ["Aligned by the mean electrostatic potential, HSE06's valence-band top lies 0.35 eV below r²SCAN's, and its conduction-band bottom 0.12 eV above r²SCAN's, whose gap is 1.60 eV with the supercell's settings. These values leave out spin–orbit coupling, which narrows the ground state's gap by 0.05 eV. The 4f electrons of Er are held in the core, so any band edge, level or trapping that they would bring is left out. Unless it is said below, a deep level stays put while those edges move, so its depth changes by that edge's shift.", "At the level (+1/0) the electron is localised on a single Zr (one with 8 S neighbours), though it is at the point of spreading. Its energy is taken from the orbital that it fills, in the distorted cell with that orbital empty, since r²SCAN would spread it out, and moves with the conduction-band bottom from r²SCAN to HSE06. It isn't known whether the defect can turn negative, since no starting structure put a second electron into the first one's distortion.", "At a charge of +1, it has 8 S at 2.68 to 2.91 Å, where Er had 8 S at 2.77 to 2.96 Å. At a charge of 0 the defect has the localised electron. 57% of its orbital is on one Zr. The Zr's 8 bonds to S, of 2.68 to 2.91 Å, lengthen by between 0.00 and 0.06 Å.", "These energies put the crystal 25 meV per atom above its competing phases of other formulas, which is within the functional's error, so it is taken as level with them, which narrows the chemical potentials' range or fixes them.", "At a charge of 0 the defect can capture a hole from the valence-band top, which frees 1.61 eV. The atoms then move, by 1.5 amu^½ Å in mass-weighted distance, and give 0.23 eV to phonons, so the emission peaks at 1.38 eV. Of that relaxation, 0.12 eV is the correction for the cell's size, mostly for the ions' polarisation beyond it. The motion and its forces are only those within the cell. By the forces that set off that motion, the phonons' mean energy is 29 meV, and so the Huang–Rhys factor is 7.7. That makes the band 0.19 eV wide at half its height in the cold, and 0.27 eV at 300 K. The two states' parabolas cross 2.1 eV up, which is the classical barrier to capture without light. Any error in HSE06's gap passes into these energies. Stiff modes rule the phonons' mean energy, so the Huang–Rhys factor is a lower bound. In our tests in GaN, this method's emission peaks were 0.15 to 0.9 eV too low.", "Where Zr has a partly filled d or f shell, its levels are less sure, since r²SCAN misplaces such a shell. At a charge of −1 the extra electrons spread widely from each of the search's usual starting structures that settled in PBEsol, whose conduction band lies too low. So four distorted starting structures were relaxed again at a k-point where that band lies 0.36 eV higher. None gave a settled structure with those electrons localised in the gap. A DX centre isn't ruled out.", "With the Fermi level less than 1.02 eV above the valence-band top its energy is below zero, so it would form until it had pushed the Fermi level back.", "At a charge of −1, where it isn't stable, the last carriers may be the band's own, which only so small a cell holds near the defect. Only the nearest neighbours are listed, so longer bonds may be left out."], "on_the_method": {"known_error": "Twenty donors' levels were 0.15 eV from measured ones on average, but the seven deeper than 0.1 eV were 0.4 off and the worst 1.4; formation energies were 0.5 eV off for Schottky and Frenkel pairs, nearly all in halides, and a like calculation of neutral oxygen vacancies was 0.8 eV off."}}, "run_times": {"this_property": ["Our DFT code, r²SCAN single point (32 atoms, 18 k-points): 33 s on 4 vCPUs (Intel Xeon).", "Our DFT code, HSE06 single point (32 atoms, 18 k-points): 3.0 min on 32 vCPUs (Intel Xeon).", "Our DFT code, r²SCAN single point with band energies (32 atoms, 32 k-points, bands at 4 k-points): 16 s on 16 vCPUs (AMD EPYC).", "Our DFT code, r²SCAN DFPT Γ-point phonons, permittivity and Born charges with their ground state (32 atoms, 24 k-points, 144-point k-mesh for the field's response in a reduced basis): 31 min on 16 vCPUs (AMD EPYC).", "pydefect, finite-size charge corrections, 16 runs: 3 to 4 s each on 4 vCPUs (AMD EPYC), summing to 50 s.", "Its runs, timed or not, include those on the perfect crystal, and any on an element, but not those behind its hull of competing phases."]}}